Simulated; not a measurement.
{"subject": "Diffusion of one Cu adatom on Cu(100) with a quarter monolayer of O", "series": ["Adatoms on Cu(100) with a quarter monolayer of O, in which the adatom changes", "Cu adatoms on Cu(100), with a quarter monolayer of an adsorbate, in which the adsorbate changes"], "substrate": "The cell has Cu₈₀O₄ and one adatom, in 10.07 × 10.07 Å at 90°, and is 23.8 Å high. It was cut from the fcc crystal (a = 3.561 Å in r²SCAN+rVV10), with close-packed rows along x, and its lowest 32 atoms are held. The added element's arrangement is a chosen model, p(2×2) and begun in the fourfold hollows, and wasn't compared with others, such as mixed, clustered or misfitted ones. The clean slab was relaxed in each semilocal method, also from one random shake, which found nothing lower by over 0.02 eV. No other reconstruction was tried, whatever the real face does.", "method": {"r²SCAN+rVV10": "Plane-wave PAW in the DFT code, with a cutoff of 570 eV (the middle of a smooth one), 3 × 3 k-points centred on Γ, Gaussian smearing of 0.15 eV extrapolated to zero, and a dipole correction. Sites and saddles were run without spin, unless a test of each found a lower magnetic state. Each site and saddle is converged to 0.03 eV/Å on DFT's own forces, and each saddle's DFT curvature along its path is negative or nearly zero, unless a doubt says otherwise. Forces had an SCF tolerance of 1e-6 eV an atom, which is looser than the default. Each energy had the default, and the program's search for lower electronic states.", "PBEsol": "Converged in the same way at its own lattice constant (+0.1%), with a cutoff of 510 eV. Its points began at r²SCAN+rVV10's, and it had no search of its own for other sites or paths.", "RPBE": "Converged in the same way at its own lattice constant (+3.2%), with a cutoff of 510 eV. Its points began at r²SCAN+rVV10's, and it had no search of its own for other sites or paths.", "search": "The learned potential PET-MAD-S v1.6.0, corrected to this case's 13 r²SCAN+rVV10 points, proposed the structures. From 9 unlike places it found 3 sites and traced 2 paths between sites. Exchange with the surface's atoms isn't covered. Every energy here is DFT's, but which sites a saddle joins, and the stability of each point in other directions, rest on that corrected potential.", "left_out": "The energies have no zero-point or thermal part, and no spin–orbit coupling. The cell is neutral, and the surface has no defects but those named."}, "known_errors": ["No measurement on a strained, capped, alloyed or partly covered metal was compared. Against 87 measured barriers on flat faces, mostly of metals, r²SCAN+rVV10's median error is 26% (0.08 eV), more often too high than too low, which misses our mark of 20%. Between cases that share an adatom or a substrate and differ by over 0.1 eV, it has the right order in 169 of 186 pairs, with a mean error of 47% of the mean difference. The measurements have errors too, and those of different laboratories sometimes differ severalfold. On the 67 that all three have, the median errors are 25% in r²SCAN+rVV10, 26% in PBEsol and 19% in RPBE.", "Against 26 measured adsorption energies of metal atoms, nearly all on metals, r²SCAN+rVV10's median error is 26% (0.53 eV; always guessing the measured median gives 15%), and it binds too strongly in 21. That misses our mark of 10%.", "A harder search from other starts, begun on another potential, was made for 24 random cases of this sort. It changed none of 31 barriers by over 0.03 eV, and 2 more had a value in only one of the searches. Rearranged structures are only met by chance, and it met one over 0.1 eV below the usual search's lowest in 1 of those cases. In one its lowest site was 1.6 eV (20%) higher.", "In 15 random cases on flat metals, two more layers with a finer k-mesh and more vacuum changed barriers by a mean of 0.01 eV (2% of their mean size) and at most 0.03 eV, and adsorption energies by a mean of 0.04 eV (1% or less of their mean size) and at most 0.14 eV. In 1 case the larger cell gave no barrier. In one more the two cells' lowest sites were unlike structures, 2.8 eV apart.", "In 11 random cases on flat metals, a wider cell changed barriers by a mean of 0.01 eV (3% of their mean size) and at most 0.07 eV, and adsorption energies by a mean of 0.04 eV (1% of their mean size) and at most 0.11 eV. In one more the two cells' lowest sites were unlike structures, 1.1 eV apart."], "meanings": "An adsorption energy is from the clean slab and the free atom, and is negative where the atom binds. A barrier for hopping is the highest saddle on the lowest route that was found from the adatom's lowest site to a copy of it, less that site's energy. A structure counts as rearranged, and not as a site, if an atom of the slab has left its place, or if the adatom lies over 2 Å below where it would touch the slab from above (by covalent radii). The capping O isn't counted in that height, so a site may lie between the caps or under them. At a site the O may have moved to the next hollow, but not off the slab.", "energies_eV": {"barrier for hopping, in the easiest direction": {"r²SCAN+rVV10": 0.775, "PBEsol": 0.784, "RPBE": 0.669}, "adsorption energy": {"r²SCAN+rVV10": -3.093, "PBEsol": -3.039, "RPBE": -2.216}}, "agreement_between_methods": ["The barrier for hopping spans 0.115 eV among these 3 methods, or 15% of their mean size.", "The adsorption energy spans 0.877 eV among these 3 methods, or 32% of their mean size.", "They agree on the sign of each energy that more than one of them gives."], "rates_per_second": {"about": "At 25, 100, 250 and 400 °C, for crossing one copy of that saddle from the site that its barrier counts from, by transition-state theory with no tunnelling or recrossing. Every method takes r²SCAN+rVV10's prefactors, which treat the adatom alone, on a held slab, as a quantum harmonic oscillator. The prefactors haven't been checked against measurements, and an error of 0.1 eV in a barrier changes a rate 49-fold at 25 °C and 5.6-fold at 400 °C.", "hopping, in the easiest direction": {"prefactor": "4.1e12, 4.1e12, 4.0e12, 4.0e12 (from vibrations of 3.9, 3.9 and 5.1 THz at the site, and 3.5 and 5.5 THz across the saddle)", "r²SCAN+rVV10": "3.2e-1, 1.4e2, 1.4e5, 6.4e6", "PBEsol": "2.3e-1, 1.0e2, 1.1e5, 5.4e6", "RPBE": "2.0e1, 3.7e3, 1.5e6, 4.0e7", "fastest_over_slowest": "88, 36, 13, 7.3"}}, "routes_in_r²SCAN+rVV10": {"barrier for hopping, in the easiest direction": "Routes of this height span the whole plane. On the corrected potential one of them has 2 moves, of 2.5 and 2.5 Å, and advances by (5.0, 0.0) Å."}, "sites_and_saddles_in_r²SCAN+rVV10": {"lowest site": {"place": "a fourfold hollow", "nearest_neighbours_A": "4 Cu at 2.39", "height_over_the_clean_slab's_outermost_atom_A": 0.81, "most_displaced_atom_of_the_slab": "O, by 0.04 Å", "adatom's_Bader_charge_e": 0.08, "adatom's_Hirshfeld_moment_muB": 0.0, "change_in_the_work_function_eV": -0.37, "atoms_around_the_adatom_A": "Cu 0.00 0.00 0.00; Cu 1.26 -1.26 -1.59; Cu -1.26 -1.26 -1.59; Cu 1.26 1.26 -1.59; Cu -1.26 1.26 -1.59; Cu 0.00 0.00 -3.30; O 2.54 -2.54 -0.80; O 2.54 2.55 -0.79; O -2.55 2.55 -0.79; O -2.55 -2.55 -0.80"}, "saddle of the hop": {"energy_over_the_lowest_site_eV": 0.775, "place": "0.2 Å from a bridge", "nearest_neighbours_A": "2 Cu at 2.30", "height_over_the_clean_slab's_outermost_atom_A": 1.02, "most_displaced_atom_of_the_slab": "Cu, by 0.10 Å", "adatom's_Bader_charge_e": 0.17, "adatom's_Hirshfeld_moment_muB": 0.0, "change_in_the_work_function_eV": -0.45, "adatom's_rough_share_of_the_motion_along_the_path": 0.95, "atoms_around_the_adatom_A": "Cu 0.00 0.00 0.00; Cu -0.20 -1.29 -1.89; Cu -0.20 1.29 -1.88; O 1.11 -2.58 -0.99; O 1.11 2.59 -0.99; Cu 2.33 -1.23 -1.76; Cu 2.33 1.24 -1.76; Cu -2.66 -1.24 -1.77; Cu -2.66 1.25 -1.77; Cu 1.10 0.00 -3.61; Cu -1.45 0.00 -3.54"}, "other site 1": {"energy_over_the_lowest_site_eV": 0.376, "place": "a fourfold hollow", "nearest_neighbours_A": "4 Cu at 2.39", "height_over_the_clean_slab's_outermost_atom_A": 0.77, "most_displaced_atom_of_the_slab": "O, by 0.09 Å", "adatom's_Bader_charge_e": 0.22, "adatom's_Hirshfeld_moment_muB": 0.0, "change_in_the_work_function_eV": -0.39, "atoms_around_the_adatom_A": "Cu 0.00 0.00 0.00; Cu 1.27 1.30 -1.55; Cu 1.27 -1.30 -1.55; Cu -1.27 1.30 -1.55; Cu -1.27 -1.30 -1.55; O 2.58 0.00 -0.72; O -2.59 0.00 -0.72; Cu 0.00 0.00 -3.33; Cu 0.00 2.52 -3.26; Cu 0.00 -2.52 -3.26"}}, "clean_surface": {"work_function_eV": {"r²SCAN+rVV10": 5.12, "PBEsol": 5.13, "RPBE": 4.9}, "top_layer's_d_band_centre_from_the_Fermi_level_eV": {"r²SCAN+rVV10": {"Cu": -2.58}}}, "free_atom": {"moment_muB": {"r²SCAN+rVV10": 1.0, "PBEsol": 1.0, "RPBE": 1.0}}, "run_times": ["r²SCAN+rVV10 relaxation of a bulk metal in the DFT code (1 atoms): 8 s on 8 vCPUs (AMD EPYC).", "r²SCAN+rVV10 relaxation of a clean slab (84 atoms): 575 s on 16 vCPUs (AMD EPYC).", "search for sites and paths on the learned potential PET-MAD-S v1.6.0 (85 atoms): 77 s on 8 vCPUs (AMD EPYC).", "r²SCAN+rVV10 single points that steer the search in the DFT code, 3 runs (85 atoms): 54 to 211 s each on 16 vCPUs (AMD EPYC).", "search for sites and paths on the learned potential PET-MAD-S v1.6.0, corrected to the DFT points so far, 3 runs (85 atoms): 136 to 515 s each on 8 vCPUs (AMD EPYC, Intel Xeon).", "r²SCAN+rVV10 points that settle a minimum, and its search for lower states, in the DFT code, 2 runs (85 atoms): 506 to 525 s each on 16 vCPUs (AMD EPYC).", "r²SCAN+rVV10 points that settle a saddle, and its search for lower states, in the DFT code (85 atoms): 572 s on 16 vCPUs (AMD EPYC).", "r²SCAN+rVV10 single point of a clean slab, with the search for lower states, in the DFT code (84 atoms): 527 s on 16 vCPUs (AMD EPYC).", "r²SCAN+rVV10 states of a free atom in the DFT code (1 atoms): 40 s on 8 vCPUs (AMD EPYC).", "r²SCAN+rVV10 single points for the adatom's vibrations in the DFT code, 2 runs (85 atoms): 317 to 337 s each on 16 vCPUs (AMD EPYC).", "PBEsol relaxation of a bulk metal in the DFT code (1 atoms): 7 s on 8 vCPUs (AMD EPYC).", "PBEsol relaxation of a clean slab, 2 runs (84 atoms): 32 to 338 s each on 16 vCPUs (AMD EPYC).", "PBEsol single point of a clean slab, with the search for lower states, in the DFT code (84 atoms): 331 s on 16 vCPUs (AMD EPYC).", "PBEsol states of a free atom in the DFT code (1 atoms): 11 s on 8 vCPUs (AMD EPYC).", "PBEsol points that settle a minimum, and its search for lower states, in the DFT code (85 atoms): 356 s on 16 vCPUs (AMD EPYC).", "PBEsol points that settle a saddle, and its search for lower states, in the DFT code (85 atoms): 262 s on 16 vCPUs (AMD EPYC).", "RPBE relaxation of a bulk metal in the DFT code (1 atoms): 6 s on 8 vCPUs (AMD EPYC).", "RPBE relaxation of a clean slab, 2 runs (84 atoms): 24 to 418 s each on 16 vCPUs (AMD EPYC).", "RPBE single point of a clean slab, with the search for lower states, in the DFT code (84 atoms): 414 s on 16 vCPUs (AMD EPYC).", "RPBE states of a free atom in the DFT code (1 atoms): 12 s on 8 vCPUs (AMD EPYC).", "RPBE points that settle a minimum, and its search for lower states, in the DFT code (85 atoms): 315 s on 16 vCPUs (AMD EPYC).", "RPBE points that settle a saddle, and its search for lower states, in the DFT code (85 atoms): 358 s on 16 vCPUs (AMD EPYC)."]}